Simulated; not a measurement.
{"formula": "In2S3", "space_group": "I4_1md", "property": "Seebeck coefficient against doping and temperature", "of": {"carriers": "electrons"}, "method": {"name": "Boltzmann equation at a constant relaxation time, on r²SCAN's bands with spin–orbit coupling and without rVV10", "program": "The DFT code and BoltzTraP2 26.3.1", "known_error": "In our only tests with gaps over 1 eV in r²SCAN, on three oxides and TiCoSb, whose gaps reach 2.2 eV, it fell short of all 14 measured coefficients, typically by a third."}, "notes": ["BoltzTraP2 interpolated the bands from 69 k-points that symmetry leaves distinct, and misses further points near the edges by about 1 meV.", "Each mass is that of one parabolic band with as many electrons and the same conductivity or Seebeck coefficient.", "The values without an axis are for grains of all orientations side by side.", "While one sign of carrier conducts, the coefficient depends on how the relaxation time changes with energy, and not on its length. The second set of values has scattering in proportion to the density of states, which in doped crystals missed measurements by more, nearly always falling short, and sometimes had the wrong sign.", "The highest power factor is sought among the dopings of 10¹⁷ to 10²¹ per cm³ that give the coefficient the carriers' own sign, and leave the Fermi level within 0.5 eV of the gap.", "Doping only moves the Fermi level in the static crystal's bands, which is crude at 10²¹ per cm³. Phonon drag and polarons are left out, and whether the crystal can be so doped or so heated isn't calculated.", "The remaining notes are on the crystal's structure and ground state.", "The gap in r²SCAN+rVV10 is typically 20 to 30% too narrow, by our tests."], "caution": "Some of these results are doubtful; see the notes after them.", "values": {"net_doping_per_cm3": [1e+18, 1e+19, 1e+20, 1e+21], "seebeck_coefficient_microvolt_per_K": {"300 K": [-343, -160, -46, null], "600 K": [-435, -242, -89, null], "900 K": [-490, -296, -125, null]}, "seebeck_coefficient_with_scattering_by_density_of_states_microvolt_per_K": {"300 K": [-291, -117, -21, null], "600 K": [-380, -190, -46, null], "900 K": [-431, -237, -72, null]}, "seebeck_coefficient_by_axis_microvolt_per_K": {"a": {"300 K": [-343, -160, -46, null], "600 K": [-435, -242, -89, null], "900 K": [-491, -296, -126, null]}, "c": {"300 K": [-343, -160, -46, null], "600 K": [-434, -242, -88, null], "900 K": [-490, -295, -124, null]}}, "conductivity_over_relaxation_time_1e18_per_ohm_m_s": {"300 K": [0.087, 0.85, 7.2, null], "600 K": [0.081, 0.8, 7.0, null], "900 K": [0.075, 0.74, 6.6, null]}, "conductivity_over_relaxation_time_by_axis_1e18_per_ohm_m_s": {"a": {"300 K": [0.088, 0.86, 7.3, null], "600 K": [0.082, 0.81, 7.1, null], "900 K": [0.076, 0.75, 6.7, null]}, "c": {"300 K": [0.085, 0.83, 7.0, null], "600 K": [0.079, 0.78, 6.8, null], "900 K": [0.073, 0.72, 6.4, null]}}, "fermi_level_above_the_conduction_band_bottom_eV": {"300 K": [-0.04, 0.04, 0.23, null], "600 K": [-0.13, 0.0, 0.21, null], "900 K": [-0.25, -0.06, 0.19, null]}, "conductivity_mass_in_electron_masses": {"300 K": [0.32, 0.33, 0.39, null], "600 K": [0.35, 0.35, 0.4, null], "900 K": [0.37, 0.38, 0.43, null]}, "seebeck_mass_in_electron_masses": {"300 K": [0.31, 0.31, 0.33, null], "600 K": [0.32, 0.32, 0.34, null], "900 K": [0.33, 0.33, 0.34, null]}, "highest_power_factor_over_relaxation_time_1e10_W_per_m_K2_s": {"300 K": 2.2, "600 K": 6.0, "900 K": 10}, "doping_at_that_power_factor_per_cm3": {"300 K": 1e+19, "600 K": 4e+19, "900 K": 8e+19}, "seebeck_coefficient_at_that_power_factor_microvolt_per_K": {"300 K": -137, "600 K": -138, "900 K": -142}, "gap_of_these_bands_eV": 2.29}, "structure": {"cell": {"a": 7.224, "c": 11.431}, "sites": [["In", "8b", 0, 0.2365, 0], ["S", "4a", 0, 0, 0.621], ["S", "8b", 0, 0.2473, 0.216]], "relaxed_in": "r²SCAN+rVV10", "starting_structure": "a calculated one from the Alexandria database"}, "ground_state": {"method": "r²SCAN+rVV10", "program": "dft", "energy_above_hull_meV_per_atom": 108, "magnetic_order": "none"}, "notes_on_the_results": {"notes": ["The bands have a gap of 2.29 eV, against a gap of 2.30 eV without spin–orbit coupling.", "Within 0.3 eV of their bottom, the conduction bands have minima at Γ (one valley).", "A null Seebeck coefficient at one doping is where the Fermi level would lie over 0.5 eV beyond the gap, which wasn't calculated.", "The remaining notes are on the crystal's structure and ground state.", "The crystal lies 108 meV per atom above another structure of this formula, a measured one (COD 4000813) in space group I4_1/amd."]}, "run_times": {"this_property": ["r²SCAN single point, 2 runs (10 atoms): 7 s (32 k-points) and 9 s (5×5×5 k-mesh) on 4 vCPUs (AMD EPYC).", "r²SCAN single point with band energies, 2 runs (10 atoms, 32 k-points): 7 s (bands at 3 k-points) and 18 s (bands at 42 k-points) on 4 vCPUs (AMD EPYC).", "r²SCAN+SOC single point with band energies, 3 runs (10 atoms, 32 k-points): from 13 s (bands at 18 k-points) to 39 s (bands at 54 k-points) on 16 vCPUs (Intel Xeon), summing to 77 s.", "BoltzTraP2, band interpolation and Boltzmann transport (10 atoms, 20 bands, 69 irreducible k-points): 4 s on 4 vCPUs (AMD EPYC).", "BoltzTraP2, band interpolation and search for valleys (10 atoms, 20 bands, 69 irreducible k-points): 2 s on 4 vCPUs (AMD EPYC).", "Together these used 24 vCPU-minutes."]}}